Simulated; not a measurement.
{"material": "amorphous SiO₂/largely crystalline HfO₂ with an oxide layer of 75% W and 25% Mo", "family": "dipole layers between amorphous silica and largely crystalline hafnia", "design": {"dopant": "W", "codopant": "Mo", "share": 25}, "added_cations_1e14_per_cm2": {"Mo": 1.81, "W": 5.44}, "method": "Learned potentials made this structure. NEP89 quenched the two films, and PET-MAD relaxed them, and then, with every mass set to 25 u, melted the middle of the stack at 5000 K, held it at 3200 K for 4.5 ps, cooled it to 1400 K in 9 ps and then to 100 K, and relaxed it. r²SCAN at 500 eV (PAW, Γ point, dipole correction) then relaxed it for up to 12 steps, towards 0.12 eV/Å. Atoms tagged 0 stayed where the potentials put them, and those tagged 2 moved as one body. The undoped stacks' and crystalline oxides' values were calculated beforehand in the DFT code, with the same PAW files. A threshold shift is the vacuum step of a blank, which is the same stack with a layer of HfO₂, less this stack's.", "check_against_measurements": "This method missed its check: for six elements, differences between mean shifts were 0.32 V off, where 0.25 was allowed and predicting no change gives 0.44. That supports a large change's direction, and not its size. The other quantities are unchecked. No measured shift was compared for Mo. No measured shift was compared for W.", "limits": "There is no silicon channel, gate metal or fixed charge, and the layer was put at the interface by hand. The potentials have no explicit long-range electrostatics. PET-MAD's energies favour large dipoles more than r²SCAN's do, so it probably exaggerates differences between layers. The slab's free faces can set its gap. The melt's height is fixed by an assumed volume for each oxide, which the added thickness mostly repeats.", "note": "This is one small glass. Its step scatters from glass to glass by 0.6 to 1.2 V, depending on the layer, so only the mean of many is a prediction. A state's shares are as the DFT code divides it among the atoms, and another division would give other shares.", "zero_of_the_shifts": "The blank only adds HfO₂ to HfO₂, which should shift nothing, yet its vacuum step lies 0.26 ± 0.05 V from that of the stack with no layer, for an unknown cause. So the zero of these shifts is unsure by about that much, and those from the blank were mostly more negative than the measured ones. This layer's mean shift is negative from the blank and positive from the stack with no layer, so the calculation doesn't show which way it moves a threshold.", "threshold_shift_of_all_cells_V": {"mean": -0.197, "standard_error": 0.074, "cells": 125, "mean_from_the_stack_with_no_layer": 0.069}, "r2SCAN": {"vacuum_step_hafnia_less_silica_eV": -0.747, "slab_gap_eV": 2.082, "highest_filled_state_shares": {"Si": 0.0, "O": 0.94, "Hf": 0.06, "Mo": 0.0, "W": 0.0}, "lowest_empty_state_shares": {"Si": 0.01, "O": 0.4, "Hf": 0.02, "Mo": 0.27, "W": 0.31}, "threshold_shift_V": -0.858, "largest_force_left_eV_per_angstrom": 0.369, "dopants": {"Mo": {"effective_coordination_number": 3.88, "oxygen_bond_angstrom": 1.781, "share_of_its_oxygens_on_Si": 0.12, "share_of_its_oxygens_on_Hf": 0.5}, "W": {"effective_coordination_number": 4.07, "oxygen_bond_angstrom": 1.805, "share_of_its_oxygens_on_Si": 0.21, "share_of_its_oxygens_on_Hf": 0.38}}, "Si_O_Si_bridges": 45, "oxygens_on_one_Si": 6, "O_O_bonds": 0}, "structure_from_the_learned_potentials": {"cell_angstrom": [10.5, 10.5, 31.0], "elements": "Si Si O O Si O O Si O Si Si Si O O O O Si Si O O O O Si O O O O O Si O Si O O O O O Si O Si O Si O O O O O O O O O Si O Si Si Si Si O Si O O O O O Si Si O O O O O O Si O Hf O Hf O O O O O O O O O Hf O Hf Hf O O O O O O Hf Hf O Hf Hf O O O O O O Hf Hf O Hf Hf Hf O O Hf O Hf O O Hf O Hf O O Hf Hf O Hf O O O O O O Hf O O O O Hf O Hf O O O O O O O Mo O O O O W O O O O O O O W O O O O O W W O O W O Mo W", "tags": "01100001000110100010110101011010010101101011100000010111000111101101010122212111112121121221121211112112222111212221222222221211222111221122111111111111111111111111111111111111", "positions_angstrom": [[4.136, 7.156, 6.463], [7.588, 0.485, 11.513], [8.464, 4.562, 11.222], [8.192, 3.64, 8.781], [0.783, 10.255, 6.114], [3.46, 0.611, 9.147], [5.888, 6.121, 8.681], [3.83, 7.874, 12.072], [10.328, 5.417, 8.059], [1.398, 2.364, 6.608], [1.23, 7.497, 6.034], [7.765, 5.754, 12.068], [8.258, 9.677, 10.849], [1.045, 3.868, 6.184], [2.566, 2.833, 10.151], [9.166, 0.664, 8.98], [3.33, 0.616, 7.539], [4.938, 7.411, 9.078], [4.141, 3.871, 16.429], [4.761, 0.127, 7.0], [5.117, 1.717, 13.409], [8.662, 6.07, 13.368], [5.347, 4.935, 7.659], [9.65, 9.578, 17.351], [4.253, 4.158, 8.568], [2.734, 1.818, 15.047], [7.31, 9.97, 7.216], [1.045, 6.465, 10.209], [8.861, 8.184, 10.724], [4.71, 5.647, 6.343], [8.576, 3.258, 10.308], [0.608, 2.029, 7.989], [0.932, 1.259, 5.479], [1.063, 0.645, 10.232], [3.703, 7.352, 8.021], [4.003, 4.855, 11.169], [5.804, 9.42, 7.284], [5.044, 2.555, 10.771], [10.119, 6.007, 14.058], [8.168, 1.87, 6.834], [10.494, 1.513, 9.378], [9.794, 10.191, 6.711], [7.773, 1.967, 10.884], [6.003, 0.224, 11.521], [4.512, 7.598, 10.634], [0.265, 6.257, 5.59], [1.03, 7.616, 7.663], [5.348, 8.243, 6.216], [2.071, 10.156, 7.133], [5.714, 8.797, 8.788], [7.937, 3.423, 7.207], [10.118, 2.777, 10.298], [8.584, 0.428, 7.458], [2.577, 1.206, 10.353], [3.991, 3.629, 10.113], [0.938, 7.177, 11.684], [6.418, 3.913, 7.031], [10.377, 4.962, 6.497], [2.784, 7.264, 5.606], [6.301, 5.243, 12.453], [10.14, 8.14, 11.727], [4.296, 4.071, 13.785], [5.733, 10.239, 18.287], [0.256, 6.779, 8.828], [4.878, 1.339, 11.891], [7.724, 7.118, 11.181], [2.973, 2.084, 6.91], [9.455, 7.708, 9.273], [0.846, 8.879, 5.263], [0.771, 6.132, 12.915], [8.918, 4.305, 6.252], [4.706, 5.056, 12.639], [3.501, 0.333, 25.673], [10.121, 7.331, 24.209], [5.987, 2.082, 23.909], [8.829, 5.698, 21.535], [5.984, 5.58, 23.916], [4.66, 7.395, 22.17], [4.758, 8.861, 16.249], [2.628, 8.668, 19.56], [2.051, 7.524, 21.76], [10.242, 7.143, 15.22], [0.735, 9.079, 23.917], [6.968, 5.032, 21.094], [0.733, 5.582, 23.922], [7.525, 9.511, 17.671], [1.774, 8.948, 16.397], [2.208, 2.082, 25.301], [6.028, 0.378, 20.297], [8.749, 3.83, 25.678], [8.71, 2.086, 23.713], [0.474, 7.274, 18.081], [9.918, 0.379, 22.062], [3.463, 2.088, 23.717], [3.494, 6.855, 17.813], [10.12, 3.831, 24.206], [8.645, 9.154, 21.52], [1.917, 5.606, 15.711], [8.622, 1.952, 21.627], [3.473, 2.024, 21.608], [5.985, 9.08, 23.914], [8.528, 6.381, 19.408], [9.466, 3.801, 21.986], [3.461, 9.079, 23.72], [3.499, 3.831, 25.675], [8.707, 5.58, 23.721], [2.207, 5.58, 25.306], [0.929, 7.44, 20.231], [2.127, 0.221, 21.45], [5.783, 6.816, 20.702], [2.206, 9.08, 25.304], [4.283, 8.624, 18.313], [8.749, 0.334, 25.668], [8.748, 7.331, 25.679], [7.456, 9.079, 25.302], [9.961, 7.42, 21.88], [10.124, 0.331, 24.2], [6.308, 3.83, 25.727], [3.458, 5.58, 23.719], [7.458, 2.082, 25.298], [3.498, 7.33, 25.674], [4.873, 0.332, 24.203], [6.31, 0.333, 25.727], [1.058, 3.829, 25.733], [3.419, 8.922, 21.586], [7.456, 5.58, 25.304], [7.364, 0.23, 21.881], [0.757, 3.761, 19.392], [1.06, 0.332, 25.727], [1.058, 7.333, 25.737], [6.308, 7.332, 25.73], [4.547, 6.284, 15.591], [7.495, 7.498, 21.595], [7.784, 7.707, 16.902], [4.87, 3.831, 24.202], [8.71, 9.077, 23.719], [4.744, 3.52, 21.994], [7.151, 2.234, 20.287], [0.736, 2.083, 23.914], [4.87, 7.329, 24.203], [7.85, 9.715, 19.64], [5.648, 3.77, 20.143], [6.06, 7.364, 18.631], [4.64, 0.318, 21.992], [1.821, 2.67, 20.66], [5.047, 8.913, 20.274], [7.715, 0.152, 15.918], [10.151, 4.511, 14.729], [4.334, 8.903, 13.235], [0.765, 0.512, 20.236], [1.499, 0.665, 18.735], [10.038, 9.709, 14.687], [4.593, 5.401, 19.993], [8.727, 5.329, 16.818], [4.938, 7.842, 14.768], [4.622, 1.927, 19.924], [10.002, 1.878, 20.019], [6.605, 7.788, 14.457], [2.254, 8.074, 11.867], [0.235, 5.449, 20.282], [4.158, 6.567, 13.037], [5.284, 1.531, 16.066], [0.217, 8.288, 16.64], [7.716, 3.086, 15.943], [10.08, 3.275, 17.754], [6.553, 4.709, 18.296], [2.159, 4.489, 18.237], [9.93, 1.917, 15.266], [7.528, 6.177, 17.982], [9.31, 3.654, 16.153], [3.356, 0.766, 11.688], [8.227, 0.651, 13.04], [4.313, 2.471, 15.01], [10.459, 9.32, 20.168], [8.956, 0.512, 14.721], [3.147, 5.328, 16.856]]}, "structure_after_r2SCAN": {"cell_angstrom": [10.5, 10.5, 31.0], "elements": "Si Si O O Si O O Si O Si Si Si O O O O Si Si O O O O Si O O O O O Si O Si O O O O O Si O Si O Si O O O O O O O O O Si O Si Si Si Si O Si O O O O O Si Si O O O O O O Si O Hf O Hf O O O O O O O O O Hf O Hf Hf O O O O O O Hf Hf O Hf Hf O O O O O O Hf Hf O Hf Hf Hf O O Hf O Hf O O Hf O Hf O O Hf Hf O Hf O O O O O O Hf O O O O Hf O Hf O O O O O O O Mo O O O O W O O O O O O O W O O O O O W W O O W O Mo W", "tags": "01100001000110100010110101011010010101101011100000010111000111101101010122212111112121121221121211112112222111212221222222221211222111221122111111111111111111111111111111111111", "positions_angstrom": [[4.136, 7.156, 6.463], [7.542, 0.404, 11.414], [8.393, 4.475, 11.251], [8.192, 3.64, 8.781], [0.783, 10.255, 6.114], [3.46, 0.611, 9.147], [5.888, 6.121, 8.681], [3.805, 7.886, 12.048], [10.328, 5.417, 8.059], [1.398, 2.364, 6.608], [1.23, 7.497, 6.034], [7.759, 5.687, 12.107], [8.195, 9.589, 10.749], [1.045, 3.868, 6.184], [2.56, 2.845, 10.138], [9.166, 0.664, 8.98], [3.33, 0.616, 7.539], [4.938, 7.411, 9.078], [4.468, 3.899, 16.311], [4.761, 0.127, 7.0], [5.218, 1.708, 13.345], [8.699, 5.937, 13.393], [5.347, 4.935, 7.659], [9.817, 9.574, 17.131], [4.253, 4.158, 8.568], [2.819, 1.818, 15.076], [7.31, 9.97, 7.216], [1.097, 6.483, 10.165], [8.838, 8.113, 10.71], [4.71, 5.647, 6.343], [8.553, 3.211, 10.298], [0.608, 2.029, 7.989], [0.932, 1.259, 5.479], [1.066, 0.645, 10.228], [3.703, 7.352, 8.021], [4.017, 4.883, 11.13], [5.804, 9.42, 7.284], [5.047, 2.563, 10.736], [10.211, 5.831, 13.961], [8.168, 1.87, 6.834], [10.496, 1.509, 9.377], [9.794, 10.191, 6.711], [7.755, 1.896, 10.828], [5.953, 0.184, 11.41], [4.48, 7.595, 10.618], [0.265, 6.257, 5.59], [1.03, 7.616, 7.663], [5.348, 8.243, 6.216], [2.071, 10.156, 7.133], [5.714, 8.797, 8.788], [7.937, 3.423, 7.207], [10.104, 2.762, 10.304], [8.584, 0.428, 7.458], [2.573, 1.22, 10.348], [3.986, 3.636, 10.101], [0.94, 7.153, 11.645], [6.418, 3.913, 7.031], [10.377, 4.962, 6.497], [2.784, 7.264, 5.606], [6.283, 5.24, 12.522], [10.126, 8.094, 11.7], [4.222, 4.032, 13.697], [6.062, 10.312, 18.09], [0.256, 6.779, 8.828], [4.888, 1.335, 11.842], [7.73, 7.038, 11.206], [2.973, 2.084, 6.91], [9.429, 7.652, 9.261], [0.846, 8.879, 5.263], [0.784, 5.992, 12.753], [8.918, 4.305, 6.252], [4.679, 5.066, 12.618], [3.886, 0.395, 25.441], [10.505, 7.393, 23.977], [6.372, 2.143, 23.677], [9.202, 5.754, 21.317], [6.369, 5.642, 23.684], [5.084, 7.469, 21.92], [4.979, 8.946, 16.035], [2.937, 8.791, 19.326], [2.44, 7.546, 21.504], [10.486, 6.938, 15.094], [1.12, 9.141, 23.685], [7.358, 5.1, 20.836], [1.118, 5.644, 23.69], [7.743, 9.307, 17.588], [1.856, 8.961, 16.007], [2.592, 2.144, 25.069], [6.398, 0.478, 20.084], [9.134, 3.892, 25.446], [9.095, 2.148, 23.481], [0.764, 7.336, 17.872], [10.298, 0.432, 21.835], [3.848, 2.15, 23.485], [3.864, 6.965, 17.62], [10.505, 3.893, 23.974], [9.013, 9.212, 21.324], [2.307, 5.65, 15.562], [8.998, 2.014, 21.404], [3.856, 2.089, 21.387], [6.37, 9.142, 23.682], [8.869, 6.456, 19.203], [9.848, 3.856, 21.76], [3.846, 9.141, 23.488], [3.883, 3.892, 25.443], [9.092, 5.642, 23.489], [2.591, 5.642, 25.074], [1.278, 7.49, 20.004], [2.498, 0.296, 21.236], [6.212, 6.95, 20.412], [2.591, 9.141, 25.072], [4.571, 8.761, 18.107], [9.134, 0.396, 25.436], [9.132, 7.393, 25.447], [7.84, 9.141, 25.07], [10.345, 7.488, 21.645], [10.508, 0.393, 23.968], [6.693, 3.892, 25.495], [3.843, 5.642, 23.487], [7.842, 2.144, 25.066], [3.882, 7.392, 25.442], [5.258, 0.394, 23.971], [6.695, 0.395, 25.495], [1.443, 3.891, 25.501], [3.787, 8.955, 21.375], [7.84, 5.642, 25.072], [7.739, 0.31, 21.667], [1.14, 3.794, 19.224], [1.445, 0.394, 25.495], [1.442, 7.395, 25.505], [6.692, 7.393, 25.498], [4.988, 6.318, 15.455], [7.88, 7.553, 21.423], [8.27, 7.562, 16.563], [5.254, 3.892, 23.97], [9.094, 9.139, 23.487], [5.125, 3.601, 21.76], [7.517, 2.31, 20.069], [1.12, 2.145, 23.682], [5.255, 7.391, 23.971], [8.172, 9.731, 19.475], [6.007, 3.875, 19.928], [6.551, 7.591, 18.328], [5.023, 0.382, 21.755], [2.224, 2.793, 20.483], [5.37, 8.972, 20.034], [7.759, -0.057, 15.744], [10.32, 4.316, 14.562], [4.39, 8.936, 13.133], [1.134, 0.54, 20.022], [1.876, 0.752, 18.528], [10.019, 9.412, 14.463], [4.995, 5.54, 19.754], [9.277, 5.102, 16.813], [5.166, 7.893, 14.596], [4.982, 2.015, 19.699], [10.393, 1.934, 19.827], [6.811, 7.983, 14.17], [2.226, 8.08, 11.895], [0.578, 5.501, 20.056], [4.152, 6.589, 13.017], [5.389, 1.479, 15.969], [0.356, 8.251, 16.398], [8.056, 2.915, 16.211], [10.693, 3.045, 17.502], [6.846, 4.828, 18.017], [2.531, 4.6, 18.103], [10.04, 1.672, 15.025], [8.038, 6.107, 17.688], [9.707, 3.33, 16.035], [3.347, 0.803, 11.692], [8.2, 0.506, 12.932], [4.405, 2.446, 14.954], [10.802, 9.376, 19.925], [8.986, 0.26, 14.558], [3.523, 5.4, 16.722]]}, "run_times": ["melt and quench of 2 cells with the learned potential PET-MAD, 64 runs (176 atoms): 2,081 to 5,469 s each on 4 vCPUs (AMD EPYC, Intel Xeon).", "r²SCAN relaxation, 127 runs (176 atoms): 154 to 815 s each on 16 vCPUs (AMD EPYC, Intel Xeon).", "HSE06 single point, 4 runs (176 atoms): 682 to 804 s each on 16 vCPUs (AMD EPYC, Intel Xeon)."]}